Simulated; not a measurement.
{"formula": "Sb2F7", "space_group": "P2_1/m", "property": "lattice thermal conductivity", "of": {"temperature_K": 600}, "method": {"name": "the phonons' Boltzmann equation with three-phonon, four-phonon and isotope scattering, and wave-like tunnelling between branches, on forces from r²SCAN+rVV10", "program": "The DFT code, phono3py 4.13 and FourPhonon 1.3, with our own scripts for the force constants", "known_error": "In our tests near 300 K, some in PBEsol, crystals that were too anharmonic for this method or had imaginary modes came out at 0.3 to 4 times the measured value."}, "notes": ["An element's sites are numbered in the order in which the structure lists them.", "Wavevectors q are in the reciprocal axes of the conventional cell.", "The values leave out spin–orbit coupling.", "The remaining notes are on the crystal's structure and ground state.", "The gap of a halide in r²SCAN+rVV10 is typically 25 to 35% too narrow, by our tests."], "caution": "Some of these results are doubtful; see the notes after them.", "structure": {"cell": {"a": 4.664, "b": 10.726, "c": 10.687, "beta": 95.44}, "sites": [["Sb", "2e", 0.0788, 0.25, 0.4776], ["Sb", "2e", 0.6478, 0.25, 0.0795], ["Sb", "4f", 0.3055, 0.5608, 0.2274], ["F", "2e", 0.3424, 0.25, 0.624], ["F", "2e", 0.3667, 0.25, 0.935], ["F", "2e", 0.8087, 0.25, 0.3344], ["F", "2e", 0.8511, 0.25, 0.7868], ["F", "4f", 0.0905, 0.0091, 0.7829], ["F", "4f", 0.1367, 0.6246, 0.4476], ["F", "4f", 0.2434, 0.5803, 0.0414], ["F", "4f", 0.2955, 0.1241, 0.4062], ["F", "4f", 0.367, 0.129, 0.1512]], "relaxed_in": "r²SCAN+rVV10", "starting_structure": "a calculated one from the Materials Project"}, "values": {"conductivity_W_per_m_K": null}, "ground_state": {"method": "r²SCAN+rVV10", "program": "dft", "energy_above_hull_meV_per_atom": 0, "magnetic_order": "none"}, "notes_on_the_results": {"notes": ["The conductivity isn't settled, since at 600 K the calculated widths of its phonons are on average 24.1% of their frequencies, counting none as over 100%, and we trust this perturbation theory only up to 8%. Without four-phonon scattering, whose calculated rates are unsure once they are so high, the mean width would be 12.1%. The fitted force constants give no imaginary phonon.", "Much of the heat would pass by tunnelling between modes, which this method overestimates in a crystal of weakly bound layers, chains or molecules. The solution itself came to 0.77 W/(m K), as a mean over directions. That and the figures below may be far off, and count as no values. In our tests, crystals that were too anharmonic mostly came out at 0.4 to 0.9 times their measured conductivities, but CuI at 4 times. The force constants were fitted to the forces in 70 randomly displaced supercells, with Born charges found by perturbation theory with r²SCAN.", "By direction, the solution came to 0.59 W/(m K) along a, 1.05 along b and 0.70 along c, and its principal values are 0.51, 0.76 and 1.05. The lowest lies 28° from the normal to b and c. The lowest isn't settled, since much of it is tunnelling between modes, which this method overestimates across weakly bound layers or chains. The middle principal value, 0.76, may be too high, since 85% of it is tunnelling between modes, which this method overestimates across weakly bound chains or molecules.", "The heat capacity is 2.67 MJ/(m³ K). In displacements as large as classical thermal motion's, the cubic forces are 25% of the harmonic ones. The strongest bonds set that figure, which says little of a loosely held atom. Over all the modes, most of which carry little heat, the phonons' widths are on average 24.1% of their frequencies, and would be 12.1% without four-phonon scattering. Four-phonon collisions make 40% of the scattering of those that carry the heat.", "Half of the heat is carried by phonons below 47 cm⁻¹, and nine tenths below 564, in a spectrum that reaches 687. Half is carried by free paths of over 0.47 nm, in modes that hold 2.4% of the heat capacity. Half is carried by phonons that are faster than 1.4 km/s, and half by those that live longer than 0.40 ps. These medians follow whichever modes still carry the heat, so more scattering can raise them.", "By frequency, in steps of 100 cm⁻¹ from zero, the shares of the heat are 61, 11, 7, 3, 5 and 9%, with 4% above 600. By branch, counted from the lowest at each wavevector, the first 6 carry 15, 16, 14, 2, 2 and 2%, and the other 102 together 49%.", "These are the 8 modes with the largest shares of the heat on this mesh of 225 wavevectors, each with its number of equivalent wavevectors, its frequency, speed and lifetime, and their joint share: branch 3 at q = (0, 0, 1/5), ×2, 22 cm⁻¹, 3.3 km/s, 3.5 ps, 3.6%; branch 2 at q = (1/9, 0, 0), ×2, 11 cm⁻¹, 1.7 km/s, 7.8 ps, 2.7%; branch 3 at q = (1/9, 0, 0), ×2, 23 cm⁻¹, 2.6 km/s, 2.5 ps, 2.0%; branch 2 at q = (0, 1/5, 1/5), ×4, 19 cm⁻¹, 2.0 km/s, 3.1 ps, 2.0%; branch 2 at q = (0, 0, 1/5), ×2, 12 cm⁻¹, 1.9 km/s, 4.6 ps, 1.6%; branch 2 at q = (0, 1/5, 0), ×2, 11 cm⁻¹, 1.9 km/s, 4.7 ps, 1.4%; branch 1 at q = (0, 0, 1/5), ×2, 8 cm⁻¹, 1.3 km/s, 8.4 ps, 1.4%; branch 3 at q = (0, 1/5, 1/5), ×4, 28 cm⁻¹, 2.6 km/s, 1.2 ps, 1.3%. The modes nearest Γ also stand for the longer waves that the mesh misses, so their shares, and those of the lowest frequencies, depend on the mesh. The four-phonon rates are sampled at random, so the lifetime and share of a mode that is scattered mostly that way can be far off.", "It would be 16% higher without four-phonon scattering, the same with one isotope of each element, and the same by relaxation times, which treat every collision as resisting the flow. Tunnelling between modes gives 84% of it, or 0.65 W/(m K), which is left out of the shares of the heat above. In grains of 100 nm, whose walls scatter every phonon, it is 0.77 W/(m K), or 100% as much. That includes 0.65 W/(m K) of tunnelling, which was calculated again with the walls' scattering added to the modes' widths. Of the heat in those grains, tunnelling aside, half is carried below 50 cm⁻¹ and nine tenths below 565, and the lowest three branches carry 44%. Tunnelling isn't calculated again for the mean values without four-phonon scattering and with one isotope of each element, but is held at 0.65 W/(m K).", "By the fitted force constants, the lowest optical mode at Γ is 28 cm⁻¹, with 53% of its kinetic energy on F (24% on F7 and 11% on F2) and 47% on Sb (39% on Sb3); and the lowest mode of the waves that double the cell, at q = (1/2, 0, 1/2), is 17 cm⁻¹, with 68% of its kinetic energy on Sb (44% on Sb3 and 19% on Sb2) and 32% on F (13% on F7). Under 40 cm⁻¹ the fit can be off by tens of cm⁻¹, and can hide a weak instability. A mode can be low because its atoms are heavy, so these shares needn't show which atom is held most loosely.", "At 600 K its phonons are strongly damped. Heat then also shifts their frequencies, which is left out, and can change the value by a third or more.", "A separate calculation of its harmonic spectrum, by frozen waves, found no imaginary mode at its own wavevectors."]}, "run_times": {"this_property": ["Drawing of randomly displaced supercells: 3 s on 4 vCPUs (AMD EPYC).", "r²SCAN+rVV10 single point, 74 runs: from 9 s (144 atoms, 1 k-point) to 46 s (180 atoms, 4 k-points) on 16 vCPUs (AMD EPYC), summing to 26 min.", "r²SCAN DFPT permittivity and Born charges with their ground state (36 atoms, 20 k-points, further k-points of its own for the field's response): 22 s on 16 vCPUs (AMD EPYC).", "phono3py and FourPhonon, phonon Boltzmann transport with three-phonon scattering and randomly sampled four-phonon processes, after a fit of force constants to given forces (36 atoms, 225 three-phonon q-points): 14 min on 16 vCPUs (Intel Xeon).", "Together these used 11 vCPU-hours."]}}